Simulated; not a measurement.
{"formula": "HgZnS2", "space_group": "Pmc2_1", "property": "band gap under pressure", "method": {"name": "r²SCAN, from cells of slightly less and more volume with the shape and atoms relaxed, at 0 K", "program": "dft", "known_error": "In our tests of r²SCAN on nine mostly stiff crystals without moments, the gap's dE/d ln V was on average 1.0 eV from the measured one and its dE/dP 7 meV per GPa, though a soft crystal's error per GPa can be many times that."}, "notes": ["The slopes leave out spin–orbit coupling, which can change them."], "caution": "The crystal's structure or ground state is in some doubt; see the notes after the results.", "structure": {"cell": {"a": 3.951, "b": 6.954, "c": 6.565}, "sites": [["Hg", "2a", 0, 0.1729, 0], ["Zn", "2b", 0.5, 0.3378, 0.4914], ["S", "2a", 0, 0.1808, 0.3885], ["S", "2b", 0.5, 0.3565, 0.847]], "relaxed_in": "r²SCAN", "starting_structure": "a calculated one from the Alexandria database"}, "values": {"gap_slope_with_pressure_meV_per_GPa": 33.4, "gap_slope_with_log_volume_eV": -2.24, "least_direct_gap_slope_with_log_volume_eV": -2.24, "hydrostatic_bulk_modulus_GPa": 66.9}, "ground_state": {"method": "r²SCAN", "program": "dft", "energy_above_hull_meV_per_atom": 29, "band_gap_eV": 0.98, "band_gap_with_spin_orbit_eV": 0.97, "magnetic_order": "none"}, "notes_on_the_results": {"notes": ["With 2% less and more volume (steps of 0.02 in ln V), and the shape and atoms relaxed, the pressure changes by +1.40 and −1.28 GPa, which is a bulk modulus of 66.9 GPa. Each 1% of volume changes a by 0.41%, b by 0.31% and c by 0.28%.", "The r²SCAN gap changes by +44 meV when squeezed and by −45 meV when stretched, so dE/d ln V is −2.24 eV and dE/dP is 33.4 meV per GPa.", "The gap stays direct, so the least direct gap has nearly the same slope.", "The remaining notes are on the crystal's structure and ground state.", "Without spin–orbit coupling, a narrow gap in r²SCAN of a compound of Sb, Te, Hg or Tl can be too wide as well as too narrow."]}, "run_times": {"this_property": ["r²SCAN relaxation in a fixed cell, 6 runs (8 atoms, 224 k-points): from 9 s (1 step) to 17 s (5 steps) on 16 vCPUs (AMD EPYC), summing to 80 s.", "r²SCAN single point with band energies, 3 runs (8 atoms): from 9 s (54 k-points, bands at 58 k-points) to 21 s (128 k-points, bands at 54 k-points) on 4 vCPUs (AMD EPYC), summing to 41 s.", "Together these used 24 vCPU-minutes."]}}